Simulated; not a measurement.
{"formula": "MgHgTe2", "space_group": "P3m1", "property": "shifts of the vibrations at Γ with pressure", "method": {"name": "harmonic modes at Γ, from force constants by displacements in r²SCAN+rVV10, in cells with 2% less and more volume, with the shape and atoms relaxed", "program": "The DFT code, with our own scripts for the modes and their slopes", "known_error": "In our tests on 14 insulators without moments, half of 62 measured slopes, all under 10 cm⁻¹ per GPa, were met within 0.4, and nine in ten within 1.1."}, "notes": ["A Grüneisen parameter is −d ln ν/d ln V, and a slope is that times the frequency over the bulk modulus, both at zero pressure and 0 K.", "Under 50 cm⁻¹ neither a Grüneisen parameter nor a slope counts as a value, since a small error in the forces can change them much.", "In our tests, two codes' Grüneisen parameters differed by up to 0.15 for lines above 170 cm⁻¹, and mostly by up to 0.4 for those from 90 to 150, and none under 90 was compared. For a line near 90 cm⁻¹ that pressure softens fast, they were −5.9 and −4.4.", "Polar modes are taken at their transverse frequencies.", "The values leave out spin–orbit coupling.", "The remaining notes are on the crystal's structure and ground state.", "The ground state's two gaps alone don't show whether spin–orbit coupling has inverted the bands.", "Without spin–orbit coupling, a narrow gap in r²SCAN+rVV10 of a compound of Sb, Te, Hg or Tl can be too wide as well as too narrow.", "With spin–orbit coupling a gap in r²SCAN+rVV10 is usually too narrow, unless the bands are inverted, so it needn't be nearer the real one than the gap without."], "structure": {"cell": {"a": 4.589, "c": 7.479}, "sites": [["Mg", "1a", 0, 0, 0], ["Hg", "1b", "1/3", "2/3", 0.4932], ["Te", "1a", 0, 0, 0.6251], ["Te", "1b", "1/3", "2/3", 0.1143]], "relaxed_in": "r²SCAN+rVV10", "starting_structure": "a calculated one from the Alexandria database"}, "values": {"highest_mode_slope_cm-1_per_GPa": 10.4, "highest_mode_gruneisen_parameter": 1.71, "least_gruneisen_parameter_of_modes_from_50_cm-1": 1.3, "modes": [{"frequency_cm-1": 25, "symmetry": "E", "allowed_in": "Raman and infrared", "gruneisen_parameter": null, "slope_cm-1_per_GPa": null, "kinetic_energy_and_motion": "Te 63%, Hg 26%"}, {"frequency_cm-1": 97, "symmetry": "A1", "allowed_in": "Raman and infrared", "gruneisen_parameter": 1.3, "slope_cm-1_per_GPa": 3.2, "kinetic_energy_and_motion": "Hg 50%, Te 48%; stretches Hg–Te"}, {"frequency_cm-1": 112, "symmetry": "E", "allowed_in": "Raman and infrared", "gruneisen_parameter": 2.1, "slope_cm-1_per_GPa": 5.7, "kinetic_energy_and_motion": "Te 68%, Hg 32%; stretches Hg–Te"}, {"frequency_cm-1": 129, "symmetry": "A1", "allowed_in": "Raman and infrared", "gruneisen_parameter": 1.4, "slope_cm-1_per_GPa": 4.6, "kinetic_energy_and_motion": "Te 91%; stretches Hg–Te"}, {"frequency_cm-1": 244, "symmetry": "A1", "allowed_in": "Raman and infrared", "gruneisen_parameter": 1.53, "slope_cm-1_per_GPa": 9.2, "kinetic_energy_and_motion": "Mg 91%; stretches Mg–Te"}, {"frequency_cm-1": 248, "symmetry": "E", "allowed_in": "Raman and infrared", "gruneisen_parameter": 1.71, "slope_cm-1_per_GPa": 10.4, "kinetic_energy_and_motion": "Mg 84%, Te 16%; stretches Mg–Te"}], "bulk_modulus_GPa": 40, "percent_change_of_axes_for_1_percent_of_volume": {"a": 0.34, "c": 0.33}}, "ground_state": {"method": "r²SCAN+rVV10", "program": "dft", "energy_above_hull_meV_per_atom": 15, "magnetic_order": "none"}, "notes_on_the_results": {"notes": ["A separate calculation of its harmonic spectrum, by frozen waves, found no imaginary mode at its own wavevectors."]}, "run_times": {"this_property": ["r²SCAN+rVV10 relaxation in a fixed cell, 5 runs (4 atoms, 320 k-points): from 10 s (1 step) to 23 s (4 steps) on 4 vCPUs (AMD EPYC), summing to 78 s.", "r²SCAN+rVV10 finite-difference Γ-point phonons with their ground state, 4 runs (4 atoms): from 34 s (320 k-points) to 2.6 min (1,352 k-points) on 16 vCPUs (Intel Xeon), summing to 7.8 min.", "Together these used 2.2 vCPU-hours."]}}